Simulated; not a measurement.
{"property": "XPS core-level shifts at a defect", "host": "Hf₀.₅Zr₀.₅O₂ in hafnia's polar orthorhombic form, with Hf and Zr in alternate (001) planes", "formula": "HfZrO4", "space_group": "Pc", "defect": "C on a site of O next to Si on a site of Hf", "symbol": "C_O–Si_Hf(+2)", "charge": 2, "series": ["Core-level shifts of Si in Hf₀.₅Zr₀.₅O₂ in hafnia's polar orthorhombic form, with Hf and Zr in alternate (001) planes", "Core-level shifts of C in Hf₀.₅Zr₀.₅O₂ in hafnia's polar orthorhombic form, with Hf and Zr in alternate (001) planes", "Core-level shifts of the host's atoms around a guest on a site of O next to Si on a site of Hf in Hf₀.₅Zr₀.₅O₂ in hafnia's polar orthorhombic form, with Hf and Zr in alternate (001) planes"], "method": "Every value is calculated by DFT, and not measured, in the plane-wave PAW program VASP 6.6.1. The cell has 144 sites, on a lattice from r²SCAN in our DFT code, with one mean-value k-point, a cutoff of 410 eV and the PAW files C, Hf_sv_GW, O, Si_GW and Zr_sv. The start is the lowest state of this charge in an earlier search of many sites, shapes and spins, in r²SCAN and HSE06. Its relaxation is in the meta-GGA r²SCAN, as a closed shell. That state's bonds, charges and core levels are used to choose at most three atoms, within 5.5 Å of the defect. On that structure, r²SCAN, the screened hybrid HSE06 and the GGA PBEsol give each one's binding energy as the difference of two total energies (ΔSCF), without and with a whole core hole. Its electron leaves the cell, the valence electrons relax, and the atoms and the other core electrons are held. The hole has no spin, and there is no spin–orbit coupling. Such an energy holds a constant of the PAW file, so only its shift is given, from a reference in the same supercell. Our own code aligns each cell with the perfect one by its far atoms' core levels, and takes out the potential of a charged defect's images, as Kumagai and Oba's point charges (Phys. Rev. B 89, 195205) in the crystal's calculated static permittivity. Bader charges are from critic2, with the smooth valence density summed in the whole density's basins, so they can differ from all-electron ones. The warm-ups start from neutral atoms' density, which in a charged cell draws a harmless warning from VASP's mixer (BRMIX).", "definitions": "A positive shift is to a higher binding energy. It's that between two peaks of one sample, with one Fermi level, in the limit of few defects. A defect that moves the Fermi level also moves all the peaks together, which isn't counted. A charged defect's own potential is counted, with no screening by free carriers or by a nearby defect of the other sign. The initial-state part is from the Kohn–Sham core level in the ground state, and the screening part is the rest, which is negative where the electrons screen the hole better than at the reference. The final state is the one that an SCF with a closed shell reached, and there are no satellites, widths or intensities. Few atoms lie beside a dilute defect, so a shift doesn't show that its peak could be seen. A small v is a vacancy.", "lab_check": "This method missed its lab check, whose mark was a mean miss of 25%. On 36 shifts of a host's atom with one or two known bonds changed, r²SCAN's mean miss was 0.63 eV, or 56% of the measured shifts' mean size (59% in HSE06 and 52% in PBEsol). Of the 34 that were measured at 0.3 eV or more, it gave 33 the right sign and 1 almost no shift, but it gave the smaller shift of Si–H in silicon the wrong sign. All are lines of O, C, Si, Ge or As, so no metal's line was checked, and none was measured at a lone defect in a bulk crystal. They are of the same bond at a surface, at an interface or in a film, where its strain, screening and charge differ. Our shift was too large in 13 of the 14 where our defect was charged (mostly O–H), and too small in 15 of the 22 where it was neutral. On 6 shifts between two forms of a guest, mostly in heavily doped or implanted samples, r²SCAN's mean miss was 2.55 eV (89%), with every sign right. Most of that miss is from two shifts in SiO₂ between forms of opposite charge, which it made about 2.5 times too large.", "known_error": "In our tests in r²SCAN, a cell about twice as large moved 35 shifts at 16 charged defects by a mean 0.02 eV (1.5% of their mean size) and at most 0.08, and 12 shifts at 6 neutral ones by a mean 0.04 eV (6%) and at most 0.15, at a deep defect in silicon. A cutoff of 600 eV with harder PAW files for the light elements moved 20 shifts by a mean 0.01 eV (0.7%). Like atoms' core levels in the perfect cells differ by up to 0.04 eV, and mostly by under 0.01, so a shift of under 0.1 eV means little. Searching 61 defects again, with three times the random moves, found a lower state at 7 of their 183 stable charges (4%).", "notes": ["In our tests on a few gas molecules, the frozen core of this PAW file for Si made Si 2p shifts about 10% larger than all-electron ΔSCF's in PySCF with bonds to F or Cl, and about 20% with bonds to O."], "lines": [{"line": "Si 2p", "atom": "Si1", "which": "the defect's own Si", "neighbours_in_r²SCAN": "4 O at 1.69 to 1.90 Å and 1 C at 1.87 Å", "Bader_charge_in_r²SCAN_e": 3.08, "against": "the line of Si_Hf(0) in the same crystal", "shift_eV": {"r²SCAN": -0.52, "HSE06": -0.53, "PBEsol": -0.46}, "agreement_between_methods": "The three methods agree on the sign. They span 0.07 eV, or 14% of their mean size.", "parts_in_r²SCAN_eV": {"initial_state": -0.12, "screening": -0.4}, "alignment_and_images_included_in_r²SCAN_eV": 0.27, "reference_sites_in_r²SCAN": [{"neighbours": "4 O at 1.62 to 1.71 Å and 1 Zr at 2.93 Å", "Bader_charge_e": 3.17}]}, {"line": "C 1s", "atom": "C2", "which": "the defect's own C", "neighbours_in_r²SCAN": "2 O at 1.45 to 1.50 Å, 1 Si at 1.87 Å and 2 Zr at 2.43 to 2.82 Å", "Bader_charge_in_r²SCAN_e": -0.14, "against": "the line of C_O(-2) in the same crystal", "shift_eV": {"r²SCAN": 6.1, "HSE06": 6.18, "PBEsol": 5.75}, "agreement_between_methods": "The three methods agree on the sign. They span 0.43 eV, or 7% of their mean size.", "parts_in_r²SCAN_eV": {"initial_state": 5.47, "screening": 0.63}, "alignment_and_images_included_in_r²SCAN_eV": 0.48, "reference_sites_in_r²SCAN": [{"neighbours": "2 Hf at 2.09 to 2.15 Å, 2 Zr at 2.10 to 2.13 Å and 3 O at 2.63 to 2.64 Å", "Bader_charge_e": -1.77}]}, {"line": "O 1s", "atom": "O5", "which": "the O whose bonds the defect changes most, or one of several such, which is on or near a site of its own, 1.7 Å from the nearest part of the defect", "neighbours_in_r²SCAN": "1 Si at 1.69 Å, 1 Zr at 2.19 Å and 1 Hf at 2.25 Å", "Bader_charge_in_r²SCAN_e": -1.49, "against": "the line of O on the same kind of site in the perfect crystal", "shift_eV": {"r²SCAN": 0.87, "HSE06": 0.87, "PBEsol": 0.83}, "shift_from_the_mean_line_of_all_its_sites_eV": {"r²SCAN": 0.65, "HSE06": 0.63, "PBEsol": 0.6}, "agreement_between_methods": "The three methods agree on the sign. They span 0.04 eV, or 5% of their mean size.", "parts_in_r²SCAN_eV": {"initial_state": 0.58, "screening": 0.29}, "alignment_and_images_included_in_r²SCAN_eV": 0.21, "reference_sites_in_r²SCAN": [{"share": 0.25, "neighbours": "2 Hf at 2.12 to 2.24 Å and 2 Zr at 2.15 to 2.26 Å", "Bader_charge_e": -1.34, "shift_from_the_mean_eV": 0.21}, {"share": 0.25, "neighbours": "2 Hf at 2.13 to 2.25 Å and 2 Zr at 2.13 to 2.26 Å", "Bader_charge_e": -1.34, "shift_from_the_mean_eV": 0.23}, {"is_this_atom's": true, "share": 0.25, "neighbours": "2 Hf at 2.04 to 2.13 Å and 1 Zr at 2.17 Å", "Bader_charge_e": -1.32, "shift_from_the_mean_eV": -0.22}, {"share": 0.25, "neighbours": "2 Zr at 2.04 to 2.16 Å and 1 Hf at 2.13 Å", "Bader_charge_e": -1.32, "shift_from_the_mean_eV": -0.22}]}], "structure_in_r²SCAN": {"shape": "One Si lies 0.57 Å from a 7-fold site of Hf, with 4 O at 1.69 to 1.90 Å and 1 C at 1.87 Å. One C lies between the sites, with 2 O at 1.45 to 1.50 Å, 1 Si at 1.87 Å and 2 Zr at 2.43 to 2.82 Å. A 4-fold site of O is empty, 2.53 Å from the Si and 1.52 Å from the C. Those two atoms are 1.87 Å apart. The empty site of O is of kind 1 of 4, which has 2 Hf at 2.12 to 2.24 Å and 2 Zr at 2.15 to 2.26 Å in the perfect crystal.", "largest_force_eV_per_Å": 0.03, "triplet_above_the_closed_shell_at_this_structure_and_k_point_eV": 2.95, "nearest_and_most_shifted_atoms": {"columns": "atom, x, y and z (Å from the defect's middle), Bader charge (e), and initial-state shift (eV; C 1s, Hf 4f, O 1s, Si 2p and Zr 3d) from its own site in the perfect crystal, or for one of the defect's own atoms from its reference", "rows": ["Si1 0.442 -0.537 -1.208 +3.08 -0.12", "C2 0.484 -0.018 0.592 -0.14 +5.47", "O3 0.881 -1.148 1.408 -1.25 +1.44", "O4 1.690 0.869 0.682 -1.22 +1.55", "O5 -0.415 -1.964 -1.476 -1.49 +0.58", "O6 1.368 0.762 -1.927 -1.47 +0.51", "O7 2.005 -1.444 -1.372 -1.44 +0.47", "O8 -1.071 0.462 -1.769 -1.44 +0.46", "Zr9 0.217 1.970 1.968 +2.57 -0.05", "Hf10 -2.190 1.976 -0.700 +2.62 +0.26", "O11 -1.589 2.784 1.123 -1.34 +0.46", "Zr12 -2.546 -0.543 2.000 +2.65 +0.12", "O13 -3.332 0.798 0.603 -1.35 +0.22", "O14 -1.133 0.566 3.096 -1.36 +0.34", "O15 -1.591 -2.072 1.090 -1.31 +0.46", "Zr16 2.885 -0.465 2.001 +2.67 +0.28", "Zr17 0.111 -3.098 1.908 +2.69 +0.58", "Hf18 3.106 1.934 -0.633 +2.66 +0.47", "Zr19 -2.487 4.561 1.878 +2.69 +0.49"]}, "references": {"C_O(-2)": "One C lies on a 4-fold site of O, with 2 Hf at 2.09 to 2.15 Å, 2 Zr at 2.10 to 2.13 Å and 3 O at 2.63 to 2.64 Å. The site of O that holds C is of kind 1 of 4, which has 2 Hf at 2.12 to 2.24 Å and 2 Zr at 2.15 to 2.26 Å in the perfect crystal.", "Si_Hf(0)": "One Si lies between the sites, with 4 O at 1.62 to 1.71 Å and 1 Zr at 2.93 Å. A 7-fold site of Hf is empty, 1.30 Å from the Si."}, "primitive_cell_Å": ["0.0000 5.0511 0.0000", "-0.0077 0.0000 5.0781", "5.2654 0.0000 -0.0080"], "supercell_matrix": [[-2, 1, -1], [1, -2, -1], [-1, -2, 1]], "nearest_image_Å": 12.5}, "run_times": ["r²SCAN relaxation in VASP, with core levels and a triplet's single point, 3 runs (144 atoms): 950 to 993 s each on 16 vCPUs (AMD EPYC).", "r²SCAN relaxation of the perfect cell in VASP, with core levels (144 atoms): 748 s on 16 vCPUs (AMD EPYC).", "r²SCAN single point in VASP, and its Bader charges in critic2, 4 runs (144 atoms): 155 to 369 s each on 16 vCPUs (AMD EPYC, Intel Xeon).", "r²SCAN single points without a core hole and with each, in VASP, from a semilocal warm-up, 4 runs (144 atoms): 381 to 1,071 s each on 16 vCPUs (AMD EPYC, Intel Xeon).", "HSE06 single point without a core hole, in VASP, from a semilocal warm-up, 4 runs (144 atoms): 1,209 to 1,524 s each on 16 vCPUs (AMD EPYC, Intel Xeon).", "HSE06 single point with a core hole, in VASP, from a semilocal warm-up, 9 runs (144 atoms): 953 to 1,837 s each on 16 vCPUs (AMD EPYC, Intel Xeon).", "PBEsol single points without a core hole and with each, in VASP, from a semilocal warm-up, 4 runs (144 atoms): 263 to 544 s each on 16 vCPUs (AMD EPYC).", "PBEsol single point without a core hole, in VASP, from a semilocal warm-up (144 atoms): 122 s on 16 vCPUs (AMD EPYC)."]}